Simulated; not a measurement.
{"formula": "Au2ZrIn", "space_group": "Fm-3m", "property": "orbital make-up of the electronic states", "method": {"name": "r²SCAN, with Löwdin's projections of the states", "program": "our DFT code", "known_error": "In our tests on 61 crystals, our DFT code and VASP agreed within 0.05 eV on a centre and 1 point on a share nine times in ten, but another choice of orbitals often changes a share by 10 to 60% of itself, and typically moves a centre by 0.1 eV, or by 0.3 for an early metal's d and 0.7 for a metal's p."}, "notes": ["Our DFT code projects the states on free atoms' orbitals, made orthogonal by Löwdin's method, and our own script averages over energy, so counts and shares are approximate.", "A shell's centre is the mean energy of the middle 80% of its filled states, over all its element's atoms, and its marks are the means around their 10% and 90% points. Its count includes its share of the bonds, so a formally empty shell has one too.", "Energies are from the Fermi level, and states are counted down to −12 eV, or −17 for Zr 4d, In 5s and In 5p. A shell may have gaps between its marks, so its centre is a mean and needn't be a level. Weight in a distant band can pull a mark far out, and the centre too.", "Densities of states are of both spins, and are converged to about 5%, except beside narrow peaks and in dips. Those at the Fermi level are averaged over about 0.1 eV, so beside a steep edge they take in its tail.", "The rest of the states lies in shells that aren't named, such as most elements' outer s, or in no orbital, as between the atoms. Most metals' empty p shells aren't projected on, so their neighbours' counts and shares take in part of that weight.", "These states are calculated without spin–orbit coupling, which would split Au 5d and In 5p."], "structure": {"cell": {"a": 6.77}, "sites": [["Au", "8c", 0.25, 0.25, 0.25], ["Zr", "4a", 0, 0, 0], ["In", "4b", 0.5, 0.5, 0.5]], "relaxed_in": "r²SCAN", "starting_structure": "a measured one from the Crystallography Open Database"}, "values": {"filled_shells": {"Au 5d": {"electrons_per_atom": 9.6, "centre_eV": -5.51, "lower_mark_eV": -6.5, "upper_mark_eV": -4.1}, "Zr 4d": {"electrons_per_atom": 3.1, "centre_eV": -3.04, "lower_mark_eV": -6.7, "upper_mark_eV": -0.6}, "In 5s": {"electrons_per_atom": 1.2, "centre_eV": -6.85, "lower_mark_eV": -9.2, "upper_mark_eV": -2.4}, "In 5p": {"electrons_per_atom": 2.6, "centre_eV": -3.86, "lower_mark_eV": -7.2, "upper_mark_eV": -0.9}}, "states_at_the_fermi_level_per_eV_per_atom": 0.31, "mean_states_per_eV_per_atom_in_ranges_from_the_fermi_level": {"−1.5 to 0 eV": 0.37, "−0.3 to 0 eV": 0.26, "0 to 0.3 eV": 0.39, "0 to 1.5 eV": 0.82}, "shares_at_the_fermi_level_percent": {"Zr 4d": 55, "In 5p": 18, "Au 5d": 10, "In 5s": 2, "the rest": 16}, "states_at_the_fermi_level_per_eV_per_atom_of_its_element": {"Au 5d": 0.062, "Zr 4d": 0.67, "In 5s": 0.019, "In 5p": 0.22}}, "ground_state": {"method": "r²SCAN", "program": "our DFT code", "energy_above_hull_meV_per_atom": 29, "magnetic_order": "none"}, "notes_on_the_results": {"notes": ["Within 1.5 eV of the Fermi level the density of states, per eV and atom and averaged over about 0.1 eV, is highest (1.54) at +1.15 eV. It stays above half of that from +0.78 to +1.43 eV. Within 1.5 eV of the Fermi level it is lowest (0.24) at −0.30 eV."]}, "run_times": {"this_property": ["Our DFT code, r²SCAN single point with density of states (4 atoms, 9×9×9 k-mesh, 17×17×17 k-mesh for the density of states): 15 s on 4 vCPUs (AMD EPYC)."]}}